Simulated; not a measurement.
{"formula": "KBi(NO3)Cl3", "space_group": "P2_1/c", "property": "electric field gradients and quadrupole couplings", "method": {"name": "r²SCAN", "program": "dft", "known_error": "In our tests on 74 crystals, 83 quadrupole couplings of various elements lay typically 10% from the measured ones, and within 25% four times in five, though small ones can be far off."}, "notes": ["The gradients are for atoms at rest. Vzz is the tensor's principal value of largest size. A coupling is the size of eQVzz/h, for the isotope's tabulated quadrupole moment Q (Stone, IAEA, INDC(NDS)-0833, 2021, and for Bi arXiv:2503.19488). A site's number counts its element's sites in the structure's order. The gradients are calculated with harder PAW data than usual, which can change the gradients at elements other than Bi by about a tenth.", "Spin–orbit coupling is left out, which can move the gradients at and beside Bi. In our tests it moved some heavy elements' by next to nothing, and Bi's in Bi₂Se₃ by over half.", "The remaining notes are on the crystal's structure and ground state.", "With spin–orbit coupling a gap in r²SCAN is usually too narrow, so it needn't be nearer the real one than the gap without."], "caution": "Some of these results are doubtful; see the notes after them.", "values": {"sites": {"K": {"Vzz_1e21_V_per_m2": -0.67, "asymmetry": 0.63, "isotope": "39K", "quadrupole_coupling_size_MHz": 0.972, "highest_NQR_line_MHz": 0.517}, "Bi": {"Vzz_1e21_V_per_m2": -20.3, "asymmetry": 0.49, "Vzz_axis": "at 51° to its shortest bond (to Cl)", "isotope": "209Bi", "quadrupole_coupling_size_MHz": 207, "highest_NQR_line_MHz": 33.8}, "N": {"Vzz_1e21_V_per_m2": -0.26, "asymmetry": 0.79, "isotope": "14N", "quadrupole_coupling_size_MHz": 0.128, "highest_NQR_line_MHz": 0.121}, "Cl1": {"Vzz_1e21_V_per_m2": 14.0, "asymmetry": 0.05, "isotope": "35Cl", "quadrupole_coupling_size_MHz": 27.6, "highest_NQR_line_MHz": 13.8}, "Cl2": {"Vzz_1e21_V_per_m2": 11.2, "asymmetry": 0.65, "isotope": "35Cl", "quadrupole_coupling_size_MHz": 22.1, "highest_NQR_line_MHz": 11.8}, "Cl3": {"Vzz_1e21_V_per_m2": 15.1, "asymmetry": 0.31, "isotope": "35Cl", "quadrupole_coupling_size_MHz": 29.8, "highest_NQR_line_MHz": 15.1}, "O1": {"Vzz_1e21_V_per_m2": 20.8, "asymmetry": 0.79, "isotope": "17O", "quadrupole_coupling_size_MHz": 12.9, "highest_NQR_line_MHz": 3.52}, "O2": {"Vzz_1e21_V_per_m2": 21.0, "asymmetry": 0.82, "isotope": "17O", "quadrupole_coupling_size_MHz": 13.0, "highest_NQR_line_MHz": 3.53}, "O3": {"Vzz_1e21_V_per_m2": 20.7, "asymmetry": 0.59, "isotope": "17O", "quadrupole_coupling_size_MHz": 12.8, "highest_NQR_line_MHz": 3.63}}}, "structure": {"cell": {"a": 9.204, "b": 8.69, "c": 9.565, "beta": 103.48}, "sites": [["K", "4e", 0.1396, 0.1025, 0.2982], ["Bi", "4e", 0.3497, 0.5911, 0.2994], ["N", "4e", 0.1746, 0.6997, 0.5415], ["Cl", "4e", 0.1418, 0.0778, 0.641], ["Cl", "4e", 0.3646, 0.1411, 0.9782], ["Cl", "4e", 0.4596, 0.5469, 0.814], ["O", "4e", 0.1151, 0.6244, 0.4322], ["O", "4e", 0.1217, 0.7987, 0.1503], ["O", "4e", 0.2927, 0.7254, 0.0421]], "relaxed_in": "r²SCAN", "starting_structure": "a calculated one from the Materials Project"}, "ground_state": {"method": "r²SCAN", "program": "dft", "energy_above_hull_meV_per_atom": 0, "magnetic_order": "none"}, "notes_on_the_results": {"notes": ["By Löwdin's projections, Bi's p orbital along the axis of Vzz holds 0.62 electrons, and the two across it 0.56 each on average. These counts move charge from anions to cations, so they compare only between sites with like neighbours, and to about 0.03 electron. In our tests an imbalance of under 0.2 electron followed the gradient poorly.", "Where the asymmetry is near 1, Vzz's sign and axis say little.", "The remaining notes are on the crystal's structure and ground state.", "The crystal's relaxation moved far from the starting structure.", "The ground state's band edges weren't searched for again with spin–orbit coupling, so its gap with that may be too wide.", "Without spin–orbit coupling, a wide gap in r²SCAN of an oxide of Bi is typically within about 10% of the measured edge of absorption."]}, "run_times": {"this_property": ["r²SCAN single point with electric field gradients (36 atoms, 60 k-points, 800 eV cutoff): 47 s on 16 vCPUs (AMD EPYC).", "r²SCAN single point (36 atoms, 60 k-points): 31 s on 16 vCPUs (AMD EPYC).", "Together these used 21 vCPU-minutes."]}}